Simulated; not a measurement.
{"formula": "Mg48Si34O85(OH)62", "space_group": "Pm", "property": "relaxed structure and ground state", "method": {"name": "BLYP", "program": "dft", "in_general": "The crystal is relaxed with density functional theory in a plane-wave PAW code, using BLYP, a GGA functional, with spin. DFT starts from a learned potential's guess (PET-MAD or PET-OMat) where that lies near the starting structure, and from the starting structure too where the guess goes far. A few collinear magnetic orders are tried wherever a moment survives, and the relaxation keeps the starting symmetry unless such an order lowers it. All this is at 0 K, for perfectly ordered crystals, without zero-point energy, spin–orbit coupling, a Hubbard U or long-range dispersion forces."}, "structure": {"cell": {"a": 7.501, "b": 9.388, "c": 44.162, "beta": 91.24}, "sites": [["Mg", "1a", 0, 0, 0], ["Mg", "1a", -0.003, 0, 0.2493], ["Mg", "1a", 0.0199, 0, 0.1243], ["Mg", "1a", 0.8485, 0, 0.6264], ["Mg", "1a", 0.8534, 0, 0.502], ["Mg", "1a", 0.8796, 0, 0.7504], ["Mg", "1a", 0.9189, 0, 0.3769], ["Mg", "1a", 0.9436, 0, 0.8751], ["Mg", "1b", 0.0156, 0.5, 0.0621], ["Mg", "1b", 0.0143, 0.5, 0.1867], ["Mg", "1b", 0.8464, 0.5, 0.5643], ["Mg", "1b", 0.8587, 0.5, 0.6884], ["Mg", "1b", 0.8716, 0.5, 0.4395], ["Mg", "1b", 0.9089, 0.5, 0.813], ["Mg", "1b", 0.9507, 0.5, 0.3119], ["Mg", "1b", 0.9752, 0.5, 0.9374], ["Mg", "2c", -0.0103, 0.3339, 0.2496], ["Mg", "2c", 0.0034, 0.3347, 1.0003], ["Mg", "2c", 0.0157, 0.1657, 0.0625], ["Mg", "2c", 0.0119, 0.1658, 0.1871], ["Mg", "2c", 0.0188, 0.3343, 0.1248], ["Mg", "2c", 0.8488, 0.3343, 0.626], ["Mg", "2c", 0.8478, 0.1657, 0.5639], ["Mg", "2c", 0.8582, 0.1656, 0.6881], ["Mg", "2c", 0.8559, 0.3342, 0.5016], ["Mg", "2c", 0.8758, 0.3347, 0.7502], ["Mg", "2c", 0.879, 0.1661, 0.4391], ["Mg", "2c", 0.9097, 0.1665, 0.812], ["Mg", "2c", 0.9089, 0.3342, 0.3759], ["Mg", "2c", 0.9439, 0.3349, 0.8752], ["Mg", "2c", 0.9605, 0.1658, 0.3128], ["Mg", "2c", 0.9744, 0.1664, 0.9383], ["H", "1a", 0.1225, 0, 0.5455], ["H", "1a", 0.1281, 0, 0.6674], ["H", "1a", 0.1638, 0, 0.4241], ["H", "1a", 0.1725, 0, 0.7896], ["H", "1a", 0.2183, 0, 0.9146], ["H", "1a", 0.2318, 0, 0.2938], ["H", "1a", 0.2696, 0, 0.0392], ["H", "1a", 0.2738, 0, 0.1658], ["H", "1a", 0.5889, 0, 0.586], ["H", "1a", 0.6065, 0, 0.7119], ["H", "1a", 0.612, 0, 0.4582], ["H", "1a", 0.6674, 0, 0.8358], ["H", "1a", 0.6911, 0, 0.3325], ["H", "1a", 0.7102, 0, 0.9601], ["H", "1a", 0.7349, 0, 0.2042], ["H", "1a", 0.7441, 0, 0.0824], ["H", "1b", 0.1212, 0.5, 0.6064], ["H", "1b", 0.1333, 0.5, 0.4847], ["H", "1b", 0.143, 0.5, 0.7284], ["H", "1b", 0.2029, 0.5, 0.8531], ["H", "1b", 0.1785, 0.5, 0.3563], ["H", "1b", 0.2526, 0.5, 0.9759], ["H", "1b", 0.2565, 0.5, 0.2304], ["H", "1b", 0.2769, 0.5, 0.1024], ["H", "1b", 0.5932, 0.5, 0.6489], ["H", "1b", 0.5935, 0.5, 0.5227], ["H", "1b", 0.6286, 0.5, 0.7749], ["H", "1b", 0.6374, 0.5, 0.3949], ["H", "1b", 0.684, 0.5, 0.8968], ["H", "1b", 0.7052, 0.5, 0.2648], ["H", "1b", 0.7346, 0.5, 0.0214], ["H", "1b", 0.7445, 0.5, 0.1433], ["H", "2c", 0.2207, 0.3253, 0.9152], ["H", "2c", 0.2213, 0.3292, 0.2951], ["H", "2c", 0.2518, 0.1716, 0.9786], ["H", "2c", 0.2706, 0.3259, 0.0419], ["H", "2c", 0.2585, 0.1778, 0.2306], ["H", "2c", 0.2739, 0.3241, 0.1675], ["H", "2c", 0.2772, 0.1751, 0.1047], ["H", "2c", 0.5934, 0.176, 0.5212], ["H", "2c", 0.5886, 0.3247, 0.5838], ["H", "2c", 0.5927, 0.1744, 0.6463], ["H", "2c", 0.6053, 0.3265, 0.709], ["H", "2c", 0.61, 0.3222, 0.4581], ["H", "2c", 0.6293, 0.1711, 0.7723], ["H", "2c", 0.6481, 0.1706, 0.3936], ["H", "2c", 0.6654, 0.3252, 0.8357], ["Si", "2c", 0.2241, 0.1659, 0.6068], ["Si", "2c", 0.2253, 0.3343, 0.5465], ["Si", "2c", 0.231, 0.3341, 0.6672], ["Si", "2c", 0.2356, 0.1654, 0.4865], ["Si", "2c", 0.246, 0.1656, 0.7274], ["Si", "2c", 0.2561, 0.3356, 0.4268], ["Si", "2c", 0.2694, 0.3354, 0.7873], ["Si", "2c", 0.3115, 0.164, 0.8467], ["Si", "2c", 0.3023, 0.1668, 0.3673], ["Si", "2c", 0.5747, 0.164, 0.9028], ["Si", "2c", 0.5671, 0.3332, 0.3216], ["Si", "2c", 0.6125, 0.3354, 0.9623], ["Si", "2c", 0.6126, 0.1644, 0.2621], ["Si", "2c", 0.6312, 0.1655, 0.0221], ["Si", "2c", 0.6323, 0.3346, 0.2025], ["Si", "2c", 0.641, 0.3343, 0.0823], ["Si", "2c", 0.6416, 0.1657, 0.1425], ["O", "1a", -0.0059, 0, 0.5443], ["O", "1a", -0.0004, 0, 0.6673], ["O", "1a", 0.0363, 0, 0.4208], ["O", "1a", 0.0441, 0, 0.7904], ["O", "1a", 0.0891, 0, 0.915], ["O", "1a", 0.1029, 0, 0.294], ["O", "1a", 0.141, 0, 0.0408], ["O", "1a", 0.145, 0, 0.1667], ["O", "1a", 0.3041, 0, 0.6051], ["O", "1a", 0.316, 0, 0.4852], ["O", "1a", 0.3255, 0, 0.725], ["O", "1a", 0.3767, 0, 0.8383], ["O", "1a", 0.371, 0, 0.369], ["O", "1a", 0.5087, 0, 0.9112], ["O", "1a", 0.5312, 0, 0.2628], ["O", "1a", 0.5615, 0, 0.1441], ["O", "1a", 0.5516, 0, 0.0246], ["O", "1a", 0.7176, 0, 0.5847], ["O", "1a", 0.735, 0, 0.7101], ["O", "1a", 0.7409, 0, 0.4583], ["O", "1a", 0.7966, 0, 0.8355], ["O", "1a", 0.8199, 0, 0.3323], ["O", "1a", 0.8387, 0, 0.9597], ["O", "1a", 0.8632, 0, 0.2061], ["O", "1a", 0.8726, 0, 0.0829], ["O", "1b", 0.0051, 0.5, 0.4827], ["O", "1b", 0.0146, 0.5, 0.7288], ["O", "1b", 0.0743, 0.5, 0.8528], ["O", "1b", 0.0497, 0.5, 0.3565], ["O", "1b", 0.124, 0.5, 0.9777], ["O", "1b", 0.1275, 0.5, 0.2303], ["O", "1b", 0.1482, 0.5, 0.1037], ["O", "1b", 0.3054, 0.5, 0.545], ["O", "1b", 0.3107, 0.5, 0.6652], ["O", "1b", 0.3477, 0.5, 0.7834], ["O", "1b", 0.3376, 0.5, 0.4262], ["O", "1b", 0.4983, 0.5, 0.32], ["O", "1b", 0.5341, 0.5, 0.9662], ["O", "1b", 0.5519, 0.5, 0.2039], ["O", "1b", 0.5611, 0.5, 0.0842], ["O", "1b", 0.7218, 0.5, 0.6474], ["O", "1b", 0.7223, 0.5, 0.5218], ["O", "1b", 0.7571, 0.5, 0.7731], ["O", "1b", 0.7663, 0.5, 0.3947], ["O", "1b", 0.8126, 0.5, 0.8974], ["O", "1b", 0.8328, 0.5, 0.2681], ["O", "1b", 0.8631, 0.5, 0.0214], ["O", "1b", 0.873, 0.5, 0.1445], ["O", "1b", 0.9926, 0.5, 0.6058], ["O", "2c", 0.0091, 0.1663, 0.6061], ["O", "2c", 0.0103, 0.3338, 0.5447], ["O", "2c", 0.016, 0.3337, 0.6674], ["O", "2c", 0.0209, 0.1658, 0.4834], ["O", "2c", 0.0313, 0.1663, 0.7287], ["O", "2c", 0.0422, 0.3357, 0.4218], ["O", "2c", 0.0552, 0.3339, 0.7899], ["O", "2c", 0.091, 0.1742, 0.3585], ["O", "2c", 0.0999, 0.1677, 0.8536], ["O", "2c", 0.0919, 0.3305, 0.9155], ["O", "2c", 0.0925, 0.3328, 0.2941], ["O", "2c", 0.1229, 0.1673, 0.9785], ["O", "2c", 0.1297, 0.1695, 0.2304], ["O", "2c", 0.1417, 0.3317, 0.0414], ["O", "2c", 0.1451, 0.3314, 0.1672], ["O", "2c", 0.1483, 0.1685, 0.1043], ["O", "2c", 0.305, 0.2582, 0.578], ["O", "2c", 0.308, 0.2424, 0.6379], ["O", "2c", 0.3104, 0.2408, 0.5183], ["O", "2c", 0.319, 0.2577, 0.698], ["O", "2c", 0.3245, 0.2601, 0.4589], ["O", "2c", 0.3382, 0.2406, 0.758], ["O", "2c", 0.3655, 0.2662, 0.8178], ["O", "2c", 0.3516, 0.2409, 0.4003], ["O", "2c", 0.4445, 0.2197, 0.8746], ["O", "2c", 0.435, 0.2499, 0.3445], ["O", "2c", 0.5181, 0.2668, 0.9315], ["O", "2c", 0.5174, 0.2593, 0.2886], ["O", "2c", 0.5413, 0.2398, 0.9913], ["O", "2c", 0.5439, 0.2396, 0.23], ["O", "2c", 0.5557, 0.2586, 0.0512], ["O", "2c", 0.557, 0.2594, 0.1707], ["O", "2c", 0.561, 0.2414, 0.111], ["O", "2c", 0.7174, 0.3315, 0.5842], ["O", "2c", 0.7216, 0.1683, 0.6468], ["O", "2c", 0.7223, 0.1687, 0.5214], ["O", "2c", 0.7342, 0.3319, 0.7095], ["O", "2c", 0.7387, 0.3305, 0.4582], ["O", "2c", 0.7583, 0.1672, 0.7722], ["O", "2c", 0.7769, 0.1672, 0.3946], ["O", "2c", 0.794, 0.3305, 0.835], ["O", "2c", 0.7869, 0.1677, 0.8966], ["O", "2c", 0.7786, 0.3258, 0.3303], ["O", "2c", 0.8269, 0.3338, 0.9602], ["O", "2c", 0.8266, 0.1643, 0.267], ["O", "2c", 0.8462, 0.1662, 0.0214], ["O", "2c", 0.8471, 0.3342, 0.2055], ["O", "2c", 0.8566, 0.1662, 0.1441], ["O", "2c", 0.8561, 0.3338, 0.0827]], "relaxed_in": "BLYP", "starting_structure": "a measured one from the Crystallography Open Database", "before_relaxation": {"space_group": "Pm", "cell": {"a": 7.263, "b": 9.251, "c": 43.505, "beta": 91.32}, "sites": [["Mg", "1a", 0, 0, 0], ["Mg", "1a", 0.0065, 0, 0.2498], ["Mg", "1a", 0.0219, 0, 0.1245], ["Mg", "1a", 0.8448, 0, 0.6256], ["Mg", "1a", 0.8573, 0, 0.5014], ["Mg", "1a", 0.8692, 0, 0.7502], ["Mg", "1a", 0.9219, 0, 0.3759], ["Mg", "1a", 0.9344, 0, 0.8756], ["Mg", "1b", 0.0139, 0.5, 0.0623], ["Mg", "1b", 0.0186, 0.5, 0.1872], ["Mg", "1b", 0.8453, 0.5, 0.5637], ["Mg", "1b", 0.8519, 0.5, 0.6878], ["Mg", "1b", 0.8815, 0.5, 0.4389], ["Mg", "1b", 0.8974, 0.5, 0.813], ["Mg", "1b", 0.9692, 0.5, 0.3127], ["Mg", "1b", 0.9721, 0.5, 0.9379], ["Mg", "2c", 0.0014, 0.3338, 0.2498], ["Mg", "2c", 0.0011, 0.3336, 0.9999], ["Mg", "2c", 0.014, 0.1661, 0.0622], ["Mg", "2c", 0.0161, 0.1661, 0.1872], ["Mg", "2c", 0.0194, 0.3332, 0.1244], ["Mg", "2c", 0.8447, 0.3335, 0.6253], ["Mg", "2c", 0.8459, 0.1667, 0.5635], ["Mg", "2c", 0.8517, 0.1667, 0.6877], ["Mg", "2c", 0.8559, 0.3336, 0.5012], ["Mg", "2c", 0.8681, 0.3334, 0.75], ["Mg", "2c", 0.8794, 0.1657, 0.4388], ["Mg", "2c", 0.8963, 0.166, 0.8128], ["Mg", "2c", 0.921, 0.3336, 0.376], ["Mg", "2c", 0.9345, 0.3334, 0.8757], ["Mg", "2c", 0.9686, 0.1669, 0.3129], ["Mg", "2c", 0.9715, 0.1661, 0.9382], ["H", "1a", 0.1405, 0, 0.5445], ["H", "1a", 0.1405, 0, 0.6676], ["H", "1a", 0.1755, 0, 0.4204], ["H", "1a", 0.1815, 0, 0.7905], ["H", "1a", 0.2265, 0, 0.9153], ["H", "1a", 0.2555, 0, 0.2949], ["H", "1a", 0.2765, 0, 0.0413], ["H", "1a", 0.2845, 0, 0.1673], ["H", "1a", 0.5725, 0, 0.5842], ["H", "1a", 0.5845, 0, 0.7096], ["H", "1a", 0.5985, 0, 0.4579], ["H", "1a", 0.6355, 0, 0.8355], ["H", "1a", 0.6605, 0, 0.3304], ["H", "1a", 0.6875, 0, 0.9601], ["H", "1a", 0.7175, 0, 0.206], ["H", "1a", 0.7265, 0, 0.0832], ["H", "1b", 0.1325, 0.5, 0.6066], ["H", "1b", 0.1525, 0.5, 0.4822], ["H", "1b", 0.1535, 0.5, 0.729], ["H", "1b", 0.2105, 0.5, 0.8528], ["H", "1b", 0.2135, 0.5, 0.3575], ["H", "1b", 0.2605, 0.5, 0.9781], ["H", "1b", 0.2765, 0.5, 0.2302], ["H", "1b", 0.2845, 0.5, 0.1045], ["H", "1b", 0.5745, 0.5, 0.6464], ["H", "1b", 0.5785, 0.5, 0.521], ["H", "1b", 0.6095, 0.5, 0.7728], ["H", "1b", 0.6285, 0.5, 0.3937], ["H", "1b", 0.6535, 0.5, 0.8976], ["H", "1b", 0.6925, 0.5, 0.2674], ["H", "1b", 0.7105, 0.5, 0.0217], ["H", "1b", 0.7255, 0.5, 0.145], ["H", "2c", 0.2295, 0.3324, 0.9156], ["H", "2c", 0.2495, 0.3331, 0.295], ["H", "2c", 0.2625, 0.1679, 0.9787], ["H", "2c", 0.2785, 0.333, 0.0418], ["H", "2c", 0.2795, 0.1669, 0.2303], ["H", "2c", 0.2815, 0.333, 0.1671], ["H", "2c", 0.2845, 0.1688, 0.1042], ["H", "2c", 0.5745, 0.1671, 0.5208], ["H", "2c", 0.5755, 0.3332, 0.5842], ["H", "2c", 0.5765, 0.1661, 0.6468], ["H", "2c", 0.5835, 0.3339, 0.7097], ["H", "2c", 0.5995, 0.332, 0.4584], ["H", "2c", 0.6035, 0.1664, 0.7729], ["H", "2c", 0.6245, 0.167, 0.3941], ["H", "2c", 0.6355, 0.3321, 0.8356], ["Si", "2c", 0.2237, 0.1664, 0.6068], ["Si", "2c", 0.2259, 0.3341, 0.5465], ["Si", "2c", 0.2276, 0.334, 0.6672], ["Si", "2c", 0.2363, 0.1654, 0.487], ["Si", "2c", 0.2411, 0.1661, 0.7277], ["Si", "2c", 0.2642, 0.3342, 0.4275], ["Si", "2c", 0.2656, 0.3336, 0.7876], ["Si", "2c", 0.3015, 0.1654, 0.8468], ["Si", "2c", 0.3011, 0.1663, 0.3674], ["Si", "2c", 0.5653, 0.1646, 0.9033], ["Si", "2c", 0.5739, 0.3353, 0.3224], ["Si", "2c", 0.605, 0.3339, 0.9627], ["Si", "2c", 0.6117, 0.1656, 0.2631], ["Si", "2c", 0.624, 0.1663, 0.0222], ["Si", "2c", 0.6313, 0.3332, 0.2032], ["Si", "2c", 0.6352, 0.3326, 0.0825], ["Si", "2c", 0.6374, 0.1655, 0.1428], ["O", "1a", 0.0028, 0, 0.5445], ["O", "1a", 0.0045, 0, 0.6676], ["O", "1a", 0.0376, 0, 0.4204], ["O", "1a", 0.0417, 0, 0.7905], ["O", "1a", 0.0889, 0, 0.9153], ["O", "1a", 0.116, 0, 0.2949], ["O", "1a", 0.1405, 0, 0.0413], ["O", "1a", 0.1491, 0, 0.1673], ["O", "1a", 0.3033, 0, 0.6045], ["O", "1a", 0.3166, 0, 0.4851], ["O", "1a", 0.3227, 0, 0.7249], ["O", "1a", 0.3697, 0, 0.8394], ["O", "1a", 0.3748, 0, 0.3688], ["O", "1a", 0.4905, 0, 0.9124], ["O", "1a", 0.5205, 0, 0.2613], ["O", "1a", 0.5505, 0, 0.1436], ["O", "1a", 0.5535, 0, 0.0225], ["O", "1a", 0.7071, 0, 0.5842], ["O", "1a", 0.7215, 0, 0.7096], ["O", "1a", 0.7366, 0, 0.4579], ["O", "1a", 0.7726, 0, 0.8355], ["O", "1a", 0.7987, 0, 0.3304], ["O", "1a", 0.8263, 0, 0.9601], ["O", "1a", 0.856, 0, 0.206], ["O", "1a", 0.8641, 0, 0.0832], ["O", "1b", 0.0136, 0.5, 0.4822], ["O", "1b", 0.0164, 0.5, 0.729], ["O", "1b", 0.0731, 0.5, 0.8528], ["O", "1b", 0.0749, 0.5, 0.3575], ["O", "1b", 0.1242, 0.5, 0.9781], ["O", "1b", 0.1383, 0.5, 0.2302], ["O", "1b", 0.1491, 0.5, 0.1045], ["O", "1b", 0.3058, 0.5, 0.5451], ["O", "1b", 0.3102, 0.5, 0.6655], ["O", "1b", 0.3417, 0.5, 0.7827], ["O", "1b", 0.3438, 0.5, 0.4268], ["O", "1b", 0.4635, 0.5, 0.3174], ["O", "1b", 0.5265, 0.5, 0.9648], ["O", "1b", 0.5485, 0.5, 0.2056], ["O", "1b", 0.5545, 0.5, 0.0827], ["O", "1b", 0.711, 0.5, 0.6464], ["O", "1b", 0.716, 0.5, 0.521], ["O", "1b", 0.7479, 0.5, 0.7728], ["O", "1b", 0.7666, 0.5, 0.3937], ["O", "1b", 0.7926, 0.5, 0.8976], ["O", "1b", 0.8311, 0.5, 0.2674], ["O", "1b", 0.8494, 0.5, 0.0217], ["O", "1b", 0.863, 0.5, 0.145], ["O", "1b", 0.9961, 0.5, 0.6066], ["O", "2c", 0.003, 0.166, 0.6064], ["O", "2c", 0.0105, 0.3344, 0.5449], ["O", "2c", 0.014, 0.3332, 0.6681], ["O", "2c", 0.0183, 0.1665, 0.4834], ["O", "2c", 0.0206, 0.1664, 0.7293], ["O", "2c", 0.0428, 0.3328, 0.4215], ["O", "2c", 0.0468, 0.3329, 0.791], ["O", "2c", 0.0773, 0.1677, 0.3579], ["O", "2c", 0.0812, 0.168, 0.8536], ["O", "2c", 0.0902, 0.3324, 0.9156], ["O", "2c", 0.1121, 0.3331, 0.295], ["O", "2c", 0.1232, 0.1679, 0.9787], ["O", "2c", 0.1378, 0.1669, 0.2303], ["O", "2c", 0.1419, 0.333, 0.0418], ["O", "2c", 0.1466, 0.333, 0.1671], ["O", "2c", 0.1499, 0.1688, 0.1042], ["O", "2c", 0.307, 0.2624, 0.5773], ["O", "2c", 0.3106, 0.2381, 0.638], ["O", "2c", 0.3122, 0.2409, 0.5179], ["O", "2c", 0.3208, 0.2614, 0.6985], ["O", "2c", 0.3246, 0.2598, 0.4596], ["O", "2c", 0.3348, 0.233, 0.7588], ["O", "2c", 0.3638, 0.2664, 0.8179], ["O", "2c", 0.3855, 0.2453, 0.4027], ["O", "2c", 0.4425, 0.2237, 0.8748], ["O", "2c", 0.4725, 0.2343, 0.3458], ["O", "2c", 0.5034, 0.2647, 0.9323], ["O", "2c", 0.5158, 0.262, 0.2889], ["O", "2c", 0.5359, 0.247, 0.9923], ["O", "2c", 0.5441, 0.2375, 0.2306], ["O", "2c", 0.5508, 0.2533, 0.0511], ["O", "2c", 0.5533, 0.2586, 0.1709], ["O", "2c", 0.5568, 0.244, 0.1112], ["O", "2c", 0.7079, 0.3332, 0.5842], ["O", "2c", 0.7115, 0.1661, 0.6468], ["O", "2c", 0.7136, 0.1671, 0.5208], ["O", "2c", 0.7211, 0.3339, 0.7097], ["O", "2c", 0.7383, 0.332, 0.4584], ["O", "2c", 0.7434, 0.1664, 0.7729], ["O", "2c", 0.7616, 0.167, 0.3941], ["O", "2c", 0.7718, 0.3321, 0.8356], ["O", "2c", 0.7912, 0.1664, 0.8978], ["O", "2c", 0.7923, 0.3322, 0.3305], ["O", "2c", 0.825, 0.3338, 0.9604], ["O", "2c", 0.8309, 0.1652, 0.2679], ["O", "2c", 0.8511, 0.167, 0.0217], ["O", "2c", 0.8588, 0.333, 0.206], ["O", "2c", 0.8642, 0.1667, 0.1446], ["O", "2c", 0.8661, 0.3326, 0.0832]]}}, "values": {"volume_Å3_per_atom": 10.68, "density_g_per_cm3": 2.42, "formation_energy_eV_per_atom": -2.341, "band_gap_eV": 4.4, "least_direct_gap_eV": 4.4, "magnetic_order": "none"}, "measured": ["The calculation began from the structure of COD 9003103 (Capitani and Mellini, American Mineralogist, 2004)."], "notes_on_the_results": {"notes": ["Relaxed Mg₄₈Si₃₄O₈₅(OH)₆₂: space group Pm, 291 atoms in the primitive cell, 10.68 Å³ per atom, 2.42 g/cm³", "Neighbours: Mg1 to Mg6, Mg9 to Mg14, Mg16 to Mg28, Mg30 and Mg32 have 6 O at 2.05 to 2.30 Å [MgO₆ octahedron, uneven bonds, angles 81 to 103°]. Mg7, Mg8, Mg15, Mg29 and Mg31 have 6 O at 2.04 to 2.25 Å [MgO₆ octahedron, angles 81 to 101°]. H1, H3, H15, H18, H20, H29 and H30 have 1 O at 0.96 Å, and face 2 O at 2.87 to 2.97 Å (O–H···O 114 to 118°, beyond van der Waals contact). H2, H13, H16, H17, H19, H21, H31 and H32 have 1 O at 0.96 to 0.97 Å, and face 1 O at 2.84 to 2.93 Å (O–H···O 119 to 147°, beyond van der Waals contact). H4, H6, H11, H14, H23 and H28 have 1 O at 0.96 to 0.97 Å, and face 1 O at 2.53 to 2.67 Å (O–H···O 123 to 152°). H5, H7, H10, H12, H22, H27, H37 to H41 and H44 have 1 O at 0.97 Å, and face 1 O at 2.15 to 2.23 Å (O–H···O 166 to 178°). H8, H9, H24 to H26, H33 to H36, H42, H43 and H45 to H47 have 1 O at 0.97 Å, and face 1 O at 2.25 to 2.43 Å (O–H···O 157 to 165°). Si1 to Si17 have 4 O at 1.61 to 1.67 Å [SiO₄ tetrahedron, angles 103 to 116°]. O1 to O8, O18 to O32, O41 to O49, O59 to O65 and O83 to O90 have 1 H at 0.96 to 0.97 Å and 3 Mg at 2.04 to 2.13 Å. O9 to O17, O33 to O40, O66 to O74 and O76 to O82 have 2 Si at 1.64 to 1.67 Å (136 to 143° apart). O50 to O58 and O91 to O98 have 1 Si at 1.61 to 1.63 Å and 3 Mg at 2.16 to 2.30 Å. O75 has 2 Si at 1.63 Å (180° apart). The shortest Si–Si distance is 3.08 Å, Mg–Mg 3.10 Å and Mg–Si 3.30 Å.", "DFT ends in this structure both from the starting structure and from a learned potential's guess.", "Formation energy: −2.341 eV per atom, from hcp Mg (space group P6_3/mmc), H₂ molecules, Si (space group Fd-3m) and O₂ molecules.", "Magnetism: no moments survive from a start with parallel spins.", "Band gap (BLYP): 4.40 eV, direct, at Γ. The valence bands are as high at the zone-boundary point k = (0.5, 0, 0), to within 0.01 eV. Here k is in the reciprocal axes of the conventional cell."]}, "run_times": {"this_calculation": ["The learned potential PET-MAD, first guess at the structure, which DFT may not use (291 atoms): 5.5 min on 4 vCPUs (AMD EPYC).", "BLYP single point, 3 runs (291 atoms): from 3.3 min (8 k-points, spin-polarised) to 9.7 min (18 k-points) on 16 vCPUs, summing to 16 min.", "BLYP relaxation, 2 runs (291 atoms): 3.2 min (8 k-points, 7 steps) and 9.1 min (9 k-points, 10 steps) on 16 vCPUs.", "BLYP single point with band energies, 2 runs (291 atoms, 9 k-points): 6.8 min (bands at 26 k-points) and 13 min (bands at 25 k-points) on 16 vCPUs.", "Together these used 13 vCPU-hours."]}}